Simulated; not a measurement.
{"formula": "CuTcI6", "space_group": "C2/m", "property": "band gap", "method": {"name": "HSE06, without phonons or spin–orbit coupling", "program": "dft", "known_error": "In our tests on 44 magnetic insulators of 3d metals, HSE06 missed the measured gap, mostly an edge of absorption, by 0.7 eV on average, and was usually too wide."}, "notes": ["Whether the gap is direct is judged in the zone of the magnetic cell, which is twice as large as the crystal's primitive cell and folds its bands.", "Spin–orbit coupling, which is left out, may narrow or close this gap.", "In our tests on 207 iodides, it took 0.2 eV off the gap in the median, and up to 0.5.", "HSE06 with spin–orbit coupling isn't set up here for magnets.", "The remaining notes are on the crystal's structure and ground state.", "r²SCAN binds monovalent Cu in halides too weakly against divalent Cu and the metal, by 0.3 to 0.5 eV for each Cu atom in our tests against measurement. So it makes the real CuCl, CuBr and CuI unstable, and halides with less Cu too stable.", "Without a U, r²SCAN+rVV10 can turn an insulating oxide or halide with moments into a metal.", "r²SCAN+rVV10 can give a metal moments that are too large, or that the real one lacks, and can choose the wrong order."], "values": {"band_gap_eV": 0.16, "gap_type": "indirect", "least_direct_gap_eV": 0.71, "band_gap_with_spin_orbit_eV": null}, "structure": {"cell": {"a": 7.062, "b": 11.805, "c": 7.086, "beta": 113.87}, "sites": [["Cu", "2a", 0, 0, 0], ["Tc", "2d", 0, 0.5, 0.5], ["I", "4i", 0.2735, 0, 0.7292], ["I", "8j", 0.2402, 0.1593, 0.2439]], "relaxed_in": "r²SCAN+rVV10", "starting_structure": "a calculated one from the Alexandria database"}, "ground_state": {"method": "r²SCAN+rVV10", "program": "dft", "energy_above_hull_meV_per_atom": 51, "band_gap_eV": 0.0, "band_gap_with_spin_orbit_eV": 0.0, "magnetic_order": "antiferromagnetic"}, "run_times": {"this_property": ["HSE06 single point with band energies, 3 runs (16 atoms, 24 k-points, spin-polarised): from 74 s (bands at 7 k-points) to 91 s (bands at 8 k-points) on 32 vCPUs (Intel Xeon), summing to 4.0 min.", "PBEsol+U single point, 6 runs (16 atoms, 6 k-points, spin-polarised): 15 to 18 s each on 4 vCPUs (Intel Xeon), summing to 97 s.", "PBEsol+U search for the lowest filling of the orbitals (16 atoms, 6 k-points, spin-polarised, light settings): 95 s on 4 vCPUs (Intel Xeon).", "Together these used 2.4 vCPU-hours."]}}